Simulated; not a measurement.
{"formula": "La6Ga2NF", "space_group": "Fm-3m", "property": "electric field gradients and quadrupole couplings", "method": {"name": "r²SCAN+rVV10", "program": "dft", "known_error": "In our tests on 74 crystals, 83 quadrupole couplings of various elements lay typically 10% from the measured ones, and within 25% four times in five, though small ones can be far off."}, "notes": ["The gradients are for atoms at rest. Vzz is the tensor's principal value of largest size. A coupling is the size of eQVzz/h, for the isotope's tabulated quadrupole moment Q (Stone, IAEA, INDC(NDS)-0833, 2021)."], "values": {"sites": {"La": {"Vzz_1e21_V_per_m2": -7.89, "asymmetry": 0.0, "Vzz_axis": "along ⟨100⟩ (along its bonds to F and N)", "isotope": "139La", "quadrupole_coupling_size_MHz": 39.3, "highest_NQR_line_MHz": 8.42}, "Ga": {"Vzz_1e21_V_per_m2": 0.0}, "N": {"Vzz_1e21_V_per_m2": 0.0}, "F": {"Vzz_1e21_V_per_m2": 0.0}}}, "structure": {"cell": {"a": 10.054}, "sites": [["La", "24e", 0.2439, 0, 0], ["Ga", "8c", 0.25, 0.25, 0.25], ["N", "4a", 0, 0, 0], ["F", "4b", 0.5, 0.5, 0.5]], "relaxed_in": "r²SCAN+rVV10", "starting_structure": "a calculated one from the Alexandria database"}, "ground_state": {"method": "r²SCAN+rVV10", "program": "dft", "energy_above_hull_meV_per_atom": 56, "magnetic_order": "none"}, "notes_on_the_results": {"notes": ["Among the atoms of La, Vzz lies along 3 different directions."]}, "run_times": {"this_property": ["r²SCAN+rVV10 single point with electric field gradients (10 atoms, 12×12×12 k-mesh): 18 s on 16 vCPUs (Intel Xeon).", "r²SCAN+rVV10 single point with electric field gradients (10 atoms, 9×9×9 k-mesh): 24 s on 4 vCPUs (Intel Xeon).", "Together these used 6.4 vCPU-minutes."]}}